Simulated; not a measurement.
{"formula": "CdZn(SCN)4", "space_group": "I-4", "property": "refractive index and optical absorption", "method": {"name": "r²SCAN by independent particles, moved to HSE06's gap, without excitons, local fields, phonons or spin–orbit coupling", "program": "dft", "known_error": "In our tests on 54 crystals with direct gaps over 1.2 eV, it missed the refractive index measured below the gap by 3% on average, while Abbe numbers were about a quarter too high, and absorption near the edge was often only half the measured."}, "notes": ["Local fields, which are strong in a molecule or a molecular ion, would lower the index most along its bonds, and can halve the birefringence.", "The remaining notes are on the crystal's structure and ground state.", "The gap in r²SCAN is typically 20 to 30% too narrow, by our tests."], "structure": {"cell": {"a": 11.116, "c": 4.548}, "sites": [["Cd", "2a", 0, 0, 0], ["Zn", "2c", 0, 0.5, 0.25], ["C", "8g", 0.0734, 0.2753, 0.8849], ["N", "8g", 0.0441, 0.3611, 0.0131], ["S", "8g", 0.1179, 0.1571, 0.6993]], "relaxed_in": "r²SCAN", "starting_structure": "a measured one from the Crystallography Open Database"}, "values": {"refractive_index_at_long_wavelengths": 1.89, "electronic_permittivity": 3.56, "refractive_index_at_589_nm": 1.94, "refractive_index_at_589_nm_by_polarisation": {"across c": 1.99, "along c": 1.84}, "birefringence_at_long_wavelengths": 0.132, "birefringence_at_589_nm": 0.151, "abbe_number": 23, "onset_of_direct_absorption_at_1_per_μm_eV": 4.86, "onset_above_band_gap_eV": 0.18, "onset_of_direct_absorption_at_10_per_μm_eV": 4.98, "direct_absorption_at_589_nm_per_μm": 0, "efficiency_of_an_ideal_solar_cell_0.5_μm_thick_by_direct_absorption_percent": 0.0}, "ground_state": {"method": "r²SCAN", "program": "dft", "energy_above_hull_meV_per_atom": 271, "magnetic_order": "none"}, "notes_on_the_results": {"notes": ["Every transition is moved up by 0.79 eV, which makes the least direct gap 4.83 eV, as in HSE06. The band gap in HSE06 is 4.68 eV, and without phonons nothing is absorbed between the two.", "The transition across r²SCAN's least direct gap, at Γ, is weak: its Kane energy 2|p|²/m is 0.14 eV, as a mean over polarisations (0.00 across c and 0.41 along c). The first transition at that point whose mean Kane energy is 1 eV or more lies 0.52 eV higher.", "Some polarisation reaches 1 per μm at 4.83 eV, and at 4.93 eV all of them do, a spread of 0.10 eV. By axis, it is first reached at 4.93 eV across c and 4.83 eV along c.", "Up to 12 eV, the mean ε₂, smoothed by 0.1 eV, has 6 peaks, of which the lowest in energy and the most prominent are 1.7 at 5.1 eV, 6.7 at 5.7 eV, 7.5 at 6.3 eV and 2.4 at 9.5 eV.", "The onsets share the error of HSE06's gap. In our tests on crystals other than halides to which it gave 4 to 6 eV, HSE06 missed 14 measured band gaps by 0.4 eV on average, nearly always too narrow, and 28 edges of absorption by as much, either way."]}, "run_times": {"this_property": ["HSE06 single point with band energies (14 atoms, 24 k-points, bands at 1 k-point): 13 s on 16 vCPUs (AMD EPYC).", "r²SCAN single point with independent-particle optics (14 atoms, 81 k-points, 101 bands, k·p interpolation between the k-points): 45 s on 4 vCPUs (AMD EPYC).", "r²SCAN single point with independent-particle optics (14 atoms, 81 k-points, 1 k-point for the optics, 29 empty bands): 20 s on 4 vCPUs (AMD EPYC).", "Together these used 7.8 vCPU-minutes."]}}